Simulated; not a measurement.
{"formula": "AgAuZn5", "space_group": "P4/mmm", "property": "plasma frequency and Fermi velocity", "method": {"name": "r²SCAN", "program": "The DFT code and BoltzTraP2 26.3.1", "known_error": "In our tests on 28 metals, its plasma frequencies missed the measured ones by 13% in the median and were mostly too high, most of all in the magnets Fe and FeSn, at 1.7 and 2.6 times the measured."}, "notes": ["BoltzTraP2 interpolated the bands from 2754 irreducible k-points. The sums over the Fermi surface are at 300 K, without spin–orbit coupling. The plasma frequency is Drude's, unscreened. All electrons are taken to have one mean free path λ, which isn't calculated. Correlations that make electrons heavier are left out."], "structure": {"cell": {"a": 3.878, "c": 7.504}, "sites": [["Ag", "1a", 0, 0, 0], ["Au", "1d", 0.5, 0.5, 0.5], ["Zn", "1c", 0.5, 0.5, 0], ["Zn", "4i", 0, 0.5, 0.2661]], "relaxed_in": "r²SCAN", "starting_structure": "a calculated one from the Alexandria database"}, "values": {"plasma_frequency_eV": 8.37, "rms_fermi_velocity_1e5_m_per_s": 12.5, "resistivity_times_mean_free_path_1e-16_ohm_m2": 9.07, "lowest_plasma_frequency_eV": 8.03, "highest_plasma_frequency_eV": 8.53, "resistivity_times_mean_free_path_along_best_axis_1e-16_ohm_m2": 8.84, "resistivity_times_mean_free_path_along_worst_axis_1e-16_ohm_m2": 9.56}, "ground_state": {"method": "r²SCAN", "program": "dft", "energy_above_hull_meV_per_atom": 68, "magnetic_order": "none"}, "notes_on_the_results": {"notes": ["The plasma frequency is 8.53 eV in the ab plane and 8.03 along c, with a root mean square of 8.37. On their own k-mesh, these sums have 0.28 states per eV and atom at the Fermi level.", "The resistivity times λ is 8.84 × 10⁻¹⁶ Ω m² in the ab plane and 9.56 along c, with a harmonic mean of 9.07."]}, "run_times": {"this_property": ["r²SCAN single point with band energies, 2 runs (7 atoms, 384 k-points): 17 s (bands at 75 k-points) and 18 s (bands at 175 k-points) on 4 vCPUs (Intel Xeon).", "r²SCAN single point with band energies, 9 runs (7 atoms, 384 k-points): from 4 s (bands at 440 k-points) to 18 s (bands at 918 k-points) on 16 vCPUs, summing to 72 s.", "BoltzTraP2, band interpolation and Boltzmann transport, 5 runs (7 atoms, 6 bands): from 11 s (440 irreducible k-points) to 63 s (2,754 irreducible k-points) on 4 vCPUs (AMD EPYC), summing to 2.0 min.", "Together these used 29 vCPU-minutes."]}}